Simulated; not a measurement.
{"formula": "Ba2AsSe4", "space_group": "P2_1/m", "property": "plasma frequency and Fermi velocity", "method": {"name": "r²SCAN+rVV10", "program": "The DFT code and BoltzTraP2 26.3.1", "known_error": "In our tests on 28 metals, its plasma frequencies missed the measured ones by 13% in the median and were mostly too high, most of all in the magnets Fe and FeSn, at 1.7 and 2.6 times the measured."}, "notes": ["BoltzTraP2 interpolated the bands from 2710 irreducible k-points. The sums over the Fermi surface are at 300 K, without spin–orbit coupling. The plasma frequency is Drude's, unscreened. All electrons are taken to have one mean free path λ, which isn't calculated. Correlations that make electrons heavier are left out."], "values": {"plasma_frequency_eV": 1.4, "rms_fermi_velocity_1e5_m_per_s": 2.52, "resistivity_times_mean_free_path_1e-16_ohm_m2": 67.9, "lowest_plasma_frequency_eV": 0.53, "highest_plasma_frequency_eV": 1.75, "resistivity_times_mean_free_path_along_best_axis_1e-16_ohm_m2": 44.3, "resistivity_times_mean_free_path_along_worst_axis_1e-16_ohm_m2": 448}, "structure": {"cell": {"a": 6.728, "b": 6.994, "c": 9.625, "beta": 111.34}, "sites": [["Ba", "2e", 0.2251, 0.25, 0.0545], ["Ba", "2e", 0.2656, 0.25, 0.5687], ["As", "2e", 0.775, 0.25, 0.2001], ["Se", "2e", 0.6321, 0.25, 0.4067], ["Se", "2e", 0.6384, 0.25, 0.9138], ["Se", "4f", 0.0133, 0.5105, 0.2614]], "relaxed_in": "r²SCAN+rVV10", "starting_structure": "a calculated one from the Alexandria database"}, "ground_state": {"method": "r²SCAN+rVV10", "program": "dft", "energy_above_hull_meV_per_atom": 71, "magnetic_order": "none"}, "notes_on_the_results": {"notes": ["The plasma frequency is 1.75 eV at 2° from c, 1.58 along b and 0.53 at 2° from the normal to the bc plane, with a root mean square of 1.40. On their own k-mesh, these sums have 0.35 states per eV and atom at the Fermi level.", "The resistivity times λ is 44.3 × 10⁻¹⁶ Ω m² along c, 51.6 along b and 448 normal to the bc plane, with a harmonic mean of 67.9."]}, "run_times": {"this_property": ["r²SCAN+rVV10 single point with band energies, 10 runs (14 atoms, 120 k-points): from 20 s (bands at 150 k-points) to 2.6 min (bands at 1,355 k-points) on 16 vCPUs, summing to 10 min.", "BoltzTraP2, band interpolation and Boltzmann transport, 5 runs (14 atoms, 2 bands): from 2 s (63 irreducible k-points) to 41 s (2,710 irreducible k-points) on 4 vCPUs (AMD EPYC), summing to 54 s.", "Together these used 2.8 vCPU-hours."]}}